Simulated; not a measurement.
{"formula": "Y3Fe2Ir4", "space_group": "P-1", "property": "orbital make-up of the electronic states", "method": {"name": "r²SCAN, with Löwdin's projections of the states", "program": "our DFT code", "known_error": "In our tests on 61 crystals, our DFT code and VASP agreed within 0.05 eV on a centre and 1 point on a share nine times in ten, but another choice of orbitals often changes a share by 10 to 60% of itself, and typically moves a centre by 0.1 eV, or by 0.3 for an early metal's d and 0.7 for a metal's p."}, "notes": ["Our DFT code projects the states on free atoms' orbitals, made orthogonal by Löwdin's method, and our own script averages over energy, so counts and shares are approximate.", "A shell's centre is the mean energy of the middle 80% of its filled states, over all its element's atoms, and its marks are the means around their 10% and 90% points. Its count includes its share of the bonds, so a formally empty shell has one too.", "Energies are from the Fermi level, and states are counted down to −12 eV, or −17 for Y 4d. A shell may have gaps between its marks, so its centre is a mean and needn't be a level. Weight in a distant band can pull a mark far out, and the centre too.", "Densities of states are of both spins, and are converged to about 5%, except beside narrow peaks and in dips. Those at the Fermi level are averaged over about 0.1 eV, so beside a steep edge they take in its tail.", "The rest of the states lies in shells that aren't named, such as most elements' outer s, or in no orbital, as between the atoms. Most metals' empty p shells aren't projected on, so their neighbours' counts and shares take in part of that weight.", "The d shell of Y is wide enough to take in part of the neighbours' states, so its weight in the filled states and at the Fermi level can be too high.", "These states are calculated without spin–orbit coupling, which would split Ir 5d.", "The remaining notes are on the crystal's structure and ground state.", "r²SCAN puts the magnetic metals Cr, Fe and Co too low in energy beside many of their compounds, so one that has been made can seem unstable, most of all where that element is among its competing phases.", "r²SCAN can give a metal moments that are too large, or that the real one lacks, and can choose the wrong order."], "caution": "The crystal's structure or ground state is in some doubt; see the notes after the results.", "values": {"filled_shells": {"Y 4d": {"electrons_per_atom": 2.2, "centre_eV": -2.7, "lower_mark_eV": -5.2, "upper_mark_eV": -0.5}, "Fe 3d": {"electrons_per_atom": 6.6, "centre_eV": -3.1, "lower_mark_eV": -4.8, "upper_mark_eV": -0.9}, "Ir 5d": {"electrons_per_atom": 8.0, "centre_eV": -2.96, "lower_mark_eV": -4.9, "upper_mark_eV": -0.9}}, "states_at_the_fermi_level_per_eV_per_atom": 0.57, "mean_states_per_eV_per_atom_in_ranges_from_the_fermi_level": {"−1.5 to 0 eV": 0.85, "−0.3 to 0 eV": 0.6, "0 to 0.3 eV": 0.58, "0 to 1.5 eV": 0.73}, "shares_at_the_fermi_level_percent": {"Ir 5d": 38, "Fe 3d": 22, "Y 4d": 21, "the rest": 18}, "states_at_the_fermi_level_per_eV_per_atom_of_its_element": {"Y 4d": 0.37, "Fe 3d": 0.58, "Ir 5d": 0.49}}, "structure": {"cell": {"a": 5.121, "b": 5.171, "c": 13.26, "alpha": 86.78, "beta": 88.28, "gamma": 63.65}, "sites": [["Y", "2i", 0.1514, 0.1726, 0.2108], ["Y", "2i", 0.1658, 0.1716, 0.458], ["Y", "2i", 0.4906, 0.5072, 0.126], ["Fe", "1a", 0, 0, 0], ["Fe", "1d", 0.5, 0, 0], ["Fe", "2i", 0.3452, 0.3282, 0.6664], ["Ir", "1c", 0, 0.5, 0], ["Ir", "1h", 0.5, 0.5, 0.5], ["Ir", "2i", 0.1558, 0.6732, 0.3315], ["Ir", "2i", 0.1914, 0.1504, 0.8361], ["Ir", "2i", 0.3424, 0.8277, 0.6672]], "relaxed_in": "r²SCAN", "starting_structure": "a guess, made by putting other elements into another crystal's structure, and relaxing or resizing it with learned potentials"}, "ground_state": {"method": "r²SCAN", "program": "our DFT code", "energy_above_hull_meV_per_atom": 5, "magnetic_order": "ferrimagnetic", "kind_of_order_is_decided_in_this_method": false}, "notes_on_the_results": {"notes": ["Within 1.5 eV of the Fermi level the density of states, per eV and atom and averaged over about 0.1 eV, is highest (1.09) at +1.45 eV. Within 1.5 eV of the Fermi level it is lowest (0.57) at +0.10 eV.", "The remaining notes are on the crystal's structure and ground state.", "The magnetic order is undecided, since the lowest states are too close to rank with confidence."]}, "run_times": {"this_property": ["Our DFT code, r²SCAN single point with density of states (18 atoms, 192 k-points, 980-point k-mesh for the density of states, spin-polarised): 6.2 min on 16 vCPUs (AMD EPYC)."]}}